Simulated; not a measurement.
{"formula": "LuPO4", "space_group": "I4_1/amd", "property": "relaxed structure and ground state", "method": {"name": "rVV10", "program": "VASP 6.6.1", "in_general": "The crystal is relaxed with density functional theory in VASP, a plane-wave PAW code, using rVV10, a nonlocal van der Waals functional, with spin. DFT starts from a learned potential's guess (PET-MAD or PET-OMat) where that lies near the starting structure, and from the starting structure too where the guess goes far. A few collinear magnetic orders are tried wherever a moment survives, and the relaxation keeps the starting symmetry unless such an order lowers it. All this is at 0 K, for perfectly ordered crystals, without zero-point energy, spin–orbit coupling or a Hubbard U. VASP gives the energies, forces and stresses, and our own optimiser moves the atoms and the cell, with the stress corrected for the finite cutoff."}, "values": {"volume_Å3_per_atom": 11.84, "density_g_per_cm3": 6.31, "formation_energy_eV_per_atom": -3.101, "band_gap_eV": 5.58, "least_direct_gap_eV": 5.58, "magnetic_order": "none"}, "structure": {"origin_choice": 2, "cell": {"a": 6.858, "c": 6.042}, "sites": [["Lu", "4a", 0, 0.75, 0.125], ["P", "4b", 0, 0.25, 0.375], ["O", "16h", 0, 0.0732, 0.2128]], "relaxed_in": "rVV10", "starting_structure": "a measured one from the Crystallography Open Database", "before_relaxation": {"space_group": "I4_1/amd", "origin_choice": 2, "cell": {"a": 6.79, "c": 5.956}, "sites": [["Lu", "4a", 0, 0.75, 0.125], ["P", "4b", 0, 0.25, 0.375], ["O", "16h", 0, 0.0723, 0.2163]]}}, "measured": ["Measured at 298 K: a = 6.790 Å and c = 5.956 Å (Patwe et al., American Mineralogist, 2009; COD 9013507). The relaxed volume is 3.5% larger. In the measured cell, the relaxed fractional coordinates put every atom within 0.03 Å of its measured place."], "notes_on_the_results": {"notes": ["Relaxed LuPO₄: space group I4_1/amd, 12 atoms in the primitive cell, 11.84 Å³ per atom, 6.31 g/cm³", "Neighbours: Lu has 8 O (4 at 2.28 and 4 at 2.37 Å) [distorted LuO₈ triangular dodecahedron]. P has 4 O at 1.56 Å. O has 1 P at 1.56 Å and 2 Lu at 2.28 and 2.37 Å. The shortest Lu–Lu distance is 3.75 Å.", "Formation energy: −3.101 eV per atom, from hcp Lu (space group P6_3/mmc), black P (space group Cmce; measured enthalpies usually start from red P or else from white P, which lies higher) and O₂ molecules.", "Magnetism: no moments survive from a start with parallel spins.", "Band gap (rVV10): 5.58 eV, direct, at Γ."]}, "run_times": {"this_calculation": ["VASP, rVV10 single point, 2 runs (12 atoms): 41 s (32 k-points, spin-polarised, light settings) and 76 s (144 k-points) on 16 vCPUs (AMD EPYC).", "The learned potential PET-OMat, finite-difference Hessian to precondition DFT's relaxation (12 atoms): 9 s on 4 vCPUs (Intel Xeon).", "VASP, rVV10 relaxation (12 atoms, 32 k-points, 3 steps): 91 s on 16 vCPUs (Intel Xeon).", "VASP, rVV10 single point with band energies (12 atoms, 4×4×4 k-mesh, bands at 53 k-points): 1.7 min on 16 vCPUs (AMD EPYC).", "Together these used 83 vCPU-minutes."]}}